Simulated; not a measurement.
{"formula": "Co6Al5Si", "space_group": "Cmmm", "property": "surface energy and work function", "of": {"face": "(0 0 1)", "termination": "half a plane of Al, with 3 Co at 1.42 Å beneath it as cut"}, "method": {"name": "r²SCAN on a slab", "program": "dft", "known_error": "In our r²SCAN tests on four faces of Fe and Ni, work functions were 0.25 to 1.0 eV too low, and Fe's mean surface energy matched measurement; other magnets' are untested."}, "notes": ["Those differ slightly, which adds to the error of any difference between the runs, and can by itself fail a check.", "The slab was started in the crystal's magnetic order, and no other was tried at the face.", "The surface stress is rough: in our test on one face of a metal, it went from 0.8 to 1.9 N/m with the mesh and the thickness.", "The moments are sizes, for each element's outermost atoms, however deep those lie. Each is within a sphere whose radius is about 0.4 of its atom's shortest bond, so a change in that bond at the face changes the value by that alone.", "The cut leaves half of one plane on each side, and a face that ends in a whole plane can have very different values.", "The cut breaks 49.6 Co–Al (2.42 to 2.49 Å), 20.7 Al–Al (2.77 to 2.85 Å), 12.4 Co–Co (2.82 to 2.88 Å) and 4.1 Al–Si (2.77 Å) bonds per nm², for the two new faces together.", "The slab is bare and stoichiometric. A learned potential (PET-OMat) chose its cut and starting positions, from which r²SCAN relaxed it. A reconstruction may have been missed, and no other thickness was tried.", "The remaining notes are on the crystal's structure and ground state.", "r²SCAN can give a metal moments that are too large, or that the real one lacks, and can choose the wrong order."], "values": {"surface_energy_J_per_m2": 2.99, "work_function_eV": 4.1, "tensile_surface_stress_averaged_over_directions_N_per_m": 3.3, "outer_atoms_move_out_from_slab_middle_A": {"Al": -0.11}, "moment_within_spheres_of_topmost_atoms_μB": {"Co": {"least": 0.22, "greatest": 0.92}}, "their_moment_within_spheres_in_the_crystal_μB": {"Co": 0.67}}, "structure": {"cell": {"a": 4.016, "b": 12.056, "c": 5.549}, "sites": [["Co", "4k", 0, 0, 0.2591], ["Co", "8n", 0, 0.3372, 0.2541], ["Al", "2b", 0.5, 0, 0], ["Al", "4i", 0, 0.1672, 0], ["Al", "4j", 0, 0.169, 0.5], ["Si", "2c", 0.5, 0, 0.5]], "relaxed_in": "r²SCAN", "starting_structure": "a calculated one from the Alexandria database", "slab": {"atoms": 48, "thickness_A": 11.1, "surface_cell": {"a": 6.35, "b": 8.03, "gamma": 71.6}}}, "ground_state": {"method": "r²SCAN", "program": "dft", "energy_above_hull_meV_per_atom": 0, "magnetic_order": "antiferromagnetic"}, "notes_on_the_results": {"notes": ["Another cut of this face gives 2.75 J/m², as the mean of its two sides."]}, "run_times": {"this_property": ["The learned potential PET-OMat, first guess at the structure, which DFT may not use (12 atoms): 8 s on 4 vCPUs (AMD EPYC).", "The learned potential PET-OMat, screening and relaxations of candidate slabs, 4 runs: from 50 s (at most 96 atoms, 1 face) to 1.8 min (at most 96 atoms, 13 faces) on 16 vCPUs, summing to 5.2 min.", "r²SCAN relaxation in a fixed cell (24 atoms, 63 k-points, spin-polarised, cell with vacuum, 5 steps): 2.7 min on 4 vCPUs (Intel Xeon 6975P-C).", "r²SCAN single point (24 atoms, 140 k-points, spin-polarised, cell with vacuum): 3.9 min on 4 vCPUs (AMD EPYC 9R45).", "r²SCAN single point (12 atoms, 1,540 k-points, spin-polarised): 25 min on 4 vCPUs (Intel Xeon Platinum 8488C).", "r²SCAN relaxation in a fixed cell, 4 runs (spin-polarised, cell with vacuum): from 80 s (24 atoms, 81 k-points, 7 steps) to 6.8 min (72 atoms, 25 k-points, 5 steps) on 16 vCPUs (AMD EPYC), summing to 14 min.", "r²SCAN single point, 8 runs (spin-polarised): from 59 s (12 atoms, 2,352 k-points) to 6.6 min (72 atoms, 49 k-points, cell with vacuum) on 16 vCPUs (AMD EPYC), summing to 25 min.", "Together these used 14 vCPU-hours.", "These runs were for 5 cuts of its faces together."]}}